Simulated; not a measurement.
{"formula": "BaSrAu2In2", "space_group": "P-3m1", "property": "orbital make-up of the electronic states", "method": {"name": "r²SCAN, with Löwdin's projections of the states", "program": "our DFT code", "known_error": "In our tests on 61 crystals, our DFT code and VASP agreed within 0.05 eV on a centre and 1 point on a share nine times in ten, but another choice of orbitals often changes a share by 10 to 60% of itself, and typically moves a centre by 0.1 eV, or by 0.3 for an early metal's d and 0.7 for a metal's p."}, "notes": ["Our DFT code projects the states on free atoms' orbitals, made orthogonal by Löwdin's method, and our own script averages over energy, so counts and shares are approximate.", "A shell's centre is the mean energy of the middle 80% of its filled states, over all its element's atoms, and its marks are the means around their 10% and 90% points. Its count includes its share of the bonds, so a formally empty shell has one too.", "Energies are from the Fermi level, and states are counted down to −12 eV, or −17 for Ba 5p, In 5s and In 5p. A shell may have gaps between its marks, so its centre is a mean and needn't be a level. Weight in a distant band can pull a mark far out, and the centre too.", "Densities of states are of both spins, and are converged to about 5%, except beside narrow peaks and in dips. Those at the Fermi level are averaged over about 0.1 eV, so beside a steep edge they take in its tail.", "The rest of the states lies in shells that aren't named, such as most elements' outer s, or in no orbital, as between the atoms. Most metals' empty p shells aren't projected on, so their neighbours' counts and shares take in part of that weight.", "The empty d shells of Ba and Sr are projected on for the shares, and not for the counts.", "The d shells of Ba and Sr are wide enough to take in part of the neighbours' states, so their weight at the Fermi level can be too high.", "These states are calculated without spin–orbit coupling, which would split Au 5d, Ba 5p and In 5p."], "structure": {"cell": {"a": 4.886, "c": 8.472}, "sites": [["Ba", "1a", 0, 0, 0], ["Sr", "1b", 0, 0, 0.5], ["Au", "2d", "1/3", "2/3", 0.2771], ["In", "2d", "1/3", "2/3", 0.7261]], "relaxed_in": "r²SCAN", "starting_structure": "a calculated one from the Alexandria database"}, "values": {"filled_shells": {"Ba 5p": {"electrons_per_atom": 6.0, "centre_eV": -13.97, "lower_mark_eV": -14.1, "upper_mark_eV": -13.9}, "Au 5d": {"electrons_per_atom": 9.7, "centre_eV": -4.5, "lower_mark_eV": -5.1, "upper_mark_eV": -3.9}, "In 5s": {"electrons_per_atom": 1.6, "centre_eV": -5.43, "lower_mark_eV": -7.1, "upper_mark_eV": -2.0}, "In 5p": {"electrons_per_atom": 2.7, "centre_eV": -1.89, "lower_mark_eV": -5.0, "upper_mark_eV": -0.2}}, "states_at_the_fermi_level_per_eV_per_atom": 0.81, "mean_states_per_eV_per_atom_in_ranges_from_the_fermi_level": {"−1.5 to 0 eV": 0.48, "−0.3 to 0 eV": 0.67, "0 to 0.3 eV": 0.79, "0 to 1.5 eV": 0.5}, "shares_at_the_fermi_level_percent": {"In 5p": 58, "Ba 5d": 15, "Sr 4d": 12, "Au 5d": 5, "In 5s": 1, "the rest": 10}, "states_at_the_fermi_level_per_eV_per_atom_of_its_element": {"Ba 5d": 0.7, "Sr 4d": 0.57, "Au 5d": 0.11, "In 5s": 0.034, "In 5p": 1.41}}, "ground_state": {"method": "r²SCAN", "program": "our DFT code", "energy_above_hull_meV_per_atom": 56, "magnetic_order": "none"}, "notes_on_the_results": {"notes": ["Within 1.5 eV of the Fermi level the density of states, per eV and atom and averaged over about 0.1 eV, is highest (0.87) at +0.05 eV. It stays above half of that from −0.93 to +0.93 eV. Within 1.5 eV of the Fermi level it is lowest (0.18) at +1.10 eV."]}, "run_times": {"this_property": ["Our DFT code, r²SCAN single point with density of states, 2 runs (6 atoms, 405 k-points, 2,048-point k-mesh for the density of states): 13 to 16 s each on 16 vCPUs (AMD EPYC).", "Of these, the runs added for the analysis of the shells (methods run: r²SCAN) used 3.5 vCPU-minutes.", "Of these, the runs added for the analysis of the Fermi level (methods run: r²SCAN) used 4.3 vCPU-minutes.", "A calculation may also rest on runs that weren't added for it."]}}